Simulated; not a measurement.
{"formula": "Au3SnSb3", "space_group": "P-1", "property": "relaxed structure and formation energy", "method": {"name": "r²SCAN+rVV10", "program": "dft"}, "notes": ["A learned potential took the relaxation's first steps, and DFT finished it. No distortion of lower symmetry was looked for, except any that an order of spins or orbitals brings, so the crystal may be unstable against one.", "The values with spin–orbit coupling rest on a further run, with no atom moved. All the others leave it out.", "The hull is built from a list of measured and predicted phases of these elements, in the same method. Most of those were relaxed by a learned potential and then loosely by DFT, which in a few left the potential's cell as it was.", "In our tests the cohesive energies of 22 transition metals missed by 0.4 eV per atom on average, and a compound carries its elements' errors in proportion.", "The states at the Fermi level are averaged over about 0.1 eV.", "A label such as Au1 counts that element's sites, in the structure's order.", "The formation energy is relative to fcc Au, grey Sn and rhombohedral Sb.", "Our list of phases has no other structure of this formula, so none was compared."], "structure": {"cell": {"a": 6.964, "b": 7.706, "c": 8.336, "alpha": 117.25, "beta": 97.4, "gamma": 108.56}, "sites": [["Au", "2i", 0.1898, 0.1553, 0.3845], ["Au", "2i", 0.2147, 0.861, 0.8057], ["Au", "2i", 0.3061, 0.5085, 0.0886], ["Sn", "2i", 0.4381, 0.2455, 0.172], ["Sb", "2i", 0.127, 0.7723, 0.0789], ["Sb", "2i", 0.1956, 0.5333, 0.4335], ["Sb", "2i", 0.2775, 0.1752, 0.7198]], "relaxed_in": "r²SCAN+rVV10", "before_relaxation": {"source": "a calculated one from the Alexandria database", "space_group": "P-1", "cell": {"a": 7.179, "b": 7.922, "c": 8.349, "alpha": 117.99, "beta": 95.5, "gamma": 110.16}, "sites": [["Au", "2i", 0.1898, 0.1544, 0.3858], ["Au", "2i", 0.2128, 0.8567, 0.7941], ["Au", "2i", 0.3008, 0.5141, 0.0935], ["Sn", "2i", 0.444, 0.2475, 0.1647], ["Sb", "2i", 0.1292, 0.7719, 0.0756], ["Sb", "2i", 0.1984, 0.5239, 0.4286], ["Sb", "2i", 0.2763, 0.181, 0.7266]]}}, "values": {"formation_energy_eV_per_atom": 0.06, "energy_above_hull_meV_per_atom": 134, "cohesive_energy_eV_per_atom": 3.27, "band_gap_eV": 0.0, "states_at_fermi_level_per_eV_per_atom": 0.39, "unenhanced_sommerfeld_coefficient_mJ_per_K2_per_mol_of_atoms": 0.91, "density_g_per_cm3": 10.01, "volume_Å3_per_atom": 25.46, "magnetic_order": "none", "formation_energy_with_spin_orbit_eV_per_atom": 0.054, "band_gap_with_spin_orbit_eV": 0.0, "states_at_fermi_level_with_spin_orbit_per_eV_per_atom": 0.38, "dimensions_of_bonding": 3, "is_polar": false, "nearest_neighbours_Å": {"Au–Sb": 2.71, "Au–Sn": 2.78}, "neighbours": {"Au1": "4 Sb (3 at 2.71 to 2.74 and 1 at 3.13 Å), 1 Sn at 2.79 Å and 1 Au at 2.99 Å", "Au2": "4 Sb (2 at 2.75, 1 at 2.92 and 1 at 2.97 Å), 2 Sn at 2.80 and 2.84 Å and 1 Au at 2.99 Å", "Au3": "5 Sb at 2.73 to 3.01 Å, 1 Sn at 2.78 Å and 1 Au at 3.25 Å", "Sn": "4 Au at 2.78 to 2.84 Å and 3 Sb (1 at 3.19, 1 at 3.25 and 1 at 3.38 Å)", "Sb1": "4 Au at 2.72 to 2.78 Å and 1 Sn at 3.25 Å", "Sb2": "4 Au at 2.74 to 3.01 Å, 1 Sb at 3.05 Å and 2 Sn at 3.19 and 3.38 Å", "Sb3": "5 Au at 2.71 to 3.13 Å"}, "lowest_mixture_of_other_formulas": [{"formula": "AuSb2", "space_group": "Pa-3", "share_of_atoms": 0.429, "formation_energy_eV_per_atom": -0.055, "structure_is_from": "the Materials Project"}, {"formula": "AuSnSb", "space_group": "Pbca", "share_of_atoms": 0.429, "formation_energy_eV_per_atom": -0.118, "structure_is_by_analogy": true}, {"formula": "Au", "share_of_atoms": 0.143}], "energy_above_that_mixture_meV_per_atom": 134}, "notes_on_the_results": {"notes": ["Without a learned potential's first steps, DFT ends in a similar structure, which isn't clearly lower.", "No lower state came from starting with parallel spins."], "on_the_method": {"known_error": "On compounds with a large volume per atom in our tests, it missed measured formation enthalpies by 0.06 eV per atom and volumes by 1.7% on average. Its competing phases and elements may have used any of our builds. Put on one zero, their energies agreed within 0.13 meV per atom in nine of ten, but about one magnetic run in fifty ended in another state."}}, "run_times": {"relaxation_and_ground_state": ["The learned potential PET-MAD, first guess at the structure, which DFT may not use (14 atoms): 21 s on 4 vCPUs (AMD EPYC).", "r²SCAN+rVV10 single point, 17 runs: from 9 s (14 atoms, 3×3×3 k-mesh, spin-polarised) to 43 s (28 atoms, 48 k-points, spin-polarised, light settings) on 16 vCPUs (Intel Xeon), summing to 8.0 min.", "r²SCAN+rVV10 relaxation, 4 runs (14 atoms): from 16 s (48 k-points, 5 steps) to 2.1 min (120 k-points, 9 steps) on 16 vCPUs (Intel Xeon), summing to 5.1 min.", "r²SCAN+rVV10 single point with band energies (14 atoms, 150 k-points, bands at 324 k-points): 53 s on 16 vCPUs (Intel Xeon).", "r²SCAN+rVV10 single point with density of states (14 atoms, 64 k-points, 512-point k-mesh for the density of states): 36 s on 16 vCPUs (Intel Xeon).", "r²SCAN+rVV10+SOC single point with density of states (14 atoms, 64 k-points, 512-point k-mesh for the density of states): 3.1 min on 16 vCPUs (Intel Xeon).", "Together these used 4.7 vCPU-hours."]}}